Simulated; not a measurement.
{"formula": "LaCu10Ag", "space_group": "Pmmm", "property": "electric field gradients and quadrupole couplings", "method": {"name": "r²SCAN", "program": "dft", "known_error": "In our tests on 74 crystals, 83 quadrupole couplings of various elements lay typically 10% from the measured ones, and within 25% four times in five, though small ones can be far off."}, "notes": ["The gradients are for atoms at rest. Vzz is the tensor's principal value of largest size. A coupling is the size of eQVzz/h, for the isotope's tabulated quadrupole moment Q (Stone, IAEA, INDC(NDS)-0833, 2021). A site's number counts its element's sites in the structure's order."], "caution": "Some of these results are doubtful; see the notes after them.", "values": {"sites": {"La": {"Vzz_1e21_V_per_m2": 7.05, "asymmetry": 0.07, "isotope": "139La", "quadrupole_coupling_size_MHz": 35.1, "highest_NQR_line_MHz": 7.52}, "Cu1": {"Vzz_1e21_V_per_m2": -3.39, "asymmetry": 0.92, "Vzz_axis": "along c", "isotope": "63Cu", "quadrupole_coupling_size_MHz": 18.0, "highest_NQR_line_MHz": 10.2}, "Cu2": {"Vzz_1e21_V_per_m2": -6.32, "asymmetry": 0.96, "Vzz_axis": "along c", "isotope": "63Cu", "quadrupole_coupling_size_MHz": 33.6, "highest_NQR_line_MHz": 19.3}, "Cu3": {"Vzz_1e21_V_per_m2": 4.56, "asymmetry": 0.77, "Vzz_axis": "along c (towards a neighbouring Cu)", "isotope": "63Cu", "quadrupole_coupling_size_MHz": 24.3, "highest_NQR_line_MHz": 13.3}, "Cu4": {"Vzz_1e21_V_per_m2": -4.31, "asymmetry": 0.61, "Vzz_axis": "along a", "isotope": "63Cu", "quadrupole_coupling_size_MHz": 22.9, "highest_NQR_line_MHz": 12.1}, "Cu5": {"Vzz_1e21_V_per_m2": 5.12, "asymmetry": 0.93, "Vzz_axis": "at 59° to its shortest bond (to Cu)", "isotope": "63Cu", "quadrupole_coupling_size_MHz": 27.2, "highest_NQR_line_MHz": 15.4}, "Ag": {"Vzz_1e21_V_per_m2": 5.34, "asymmetry": 0.14}}}, "structure": {"cell": {"a": 4.077, "b": 4.948, "c": 8.571}, "sites": [["La", "1a", 0, 0, 0], ["Cu", "1d", 0.5, 0, 0.5], ["Cu", "1f", 0.5, 0.5, 0], ["Cu", "2q", 0, 0, 0.348], ["Cu", "2r", 0, 0.5, 0.191], ["Cu", "4v", 0.5, 0.2516, 0.2571], ["Ag", "1g", 0, 0.5, 0.5]], "relaxed_in": "r²SCAN", "starting_structure": "a calculated one from the Alexandria database"}, "ground_state": {"method": "r²SCAN", "program": "dft", "energy_above_hull_meV_per_atom": 75, "magnetic_order": "none"}, "notes_on_the_results": {"notes": ["By Löwdin's projections, Cu2's d orbitals hold 9.76 electrons, and dxy + dx²−y² − (dxz + dyz)/2 − dz² is +0.01, with z along the axis of Vzz; Cu3's d orbitals hold 9.79 electrons, and dxy + dx²−y² − (dxz + dyz)/2 − dz² is +0.01, with z along the axis of Vzz; Cu5's d orbitals hold 9.78 electrons, and dxy + dx²−y² − (dxz + dyz)/2 − dz² is −0.02, with z along the axis of Vzz. These counts move charge from anions to cations, so they compare only between sites with like neighbours, and to about 0.03 electron. A positive imbalance makes Vzz more positive, but uneven p orbitals, which aren't counted, often outweigh it.", "At La and Ag, a coarser mesh of k-points may change the gradient by up to a quarter, or by 0.04 × 10²¹ V/m² where it is small.", "Where the asymmetry is near 1, Vzz's sign and axis say little."]}, "run_times": {"this_property": ["r²SCAN single point with electric field gradients (12 atoms, 1,100 k-points): 28 s on 16 vCPUs (AMD EPYC).", "r²SCAN single point with electric field gradients (12 atoms, 504 k-points): 88 s on 4 vCPUs (Intel Xeon).", "r²SCAN single point (12 atoms, 504 k-points): 2.3 min on 4 vCPUs (Intel Xeon).", "Together these used 22 vCPU-minutes."]}}